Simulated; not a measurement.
{"formula": "YbF2", "space_group": "P4_2/mnm", "property": "electric field gradients and quadrupole couplings", "method": {"name": "r²SCAN", "program": "dft", "known_error": "In our tests on 74 crystals, none a known magnet or with a U, 83 quadrupole couplings lay typically 10% from the measured ones, but small ones can be far off, and in four salts with nearly degenerate d orbitals Fe's Mössbauer splittings were mostly 1.6 to 3 times too large."}, "notes": ["The gradients are for atoms at rest. Vzz is the tensor's principal value of largest size.", "Spin–orbit coupling is left out, which can move the gradients at and beside Yb. In our tests it moved some heavy elements' by next to nothing, and Bi's in Bi₂Se₃ by over half.", "The gradients are those of the magnetic state, whose order, uneven filling of the orbitals or slight distortion can give a site a gradient or an asymmetry that the structure's symmetry forbids. Where it makes a site's atoms differ, the largest is given.", "The remaining notes are on the crystal's structure and ground state.", "r²SCAN binds trivalent Yb too weakly, by about 0.6 eV for each Yb atom beyond its usual error, and divalent YbCl₂ by 0.4, in our tests against measurement.", "r²SCAN can give a metal moments that are too large, or that the real one lacks, and can choose the wrong order."], "caution": "The crystal's structure or ground state is in some doubt; see the notes after the results.", "values": {"sites": {"Yb": {"Vzz_1e21_V_per_m2": null}, "F": {"Vzz_1e21_V_per_m2": -2.04, "asymmetry": 0.02, "Vzz_axis": "at right angles to c"}}}, "structure": {"cell": {"a": 5.262, "c": 3.657}, "sites": [["Yb", "2a", 0, 0, 0], ["F", "4f", 0.3082, 0.3082, 0]], "relaxed_in": "r²SCAN", "starting_structure": "a calculated one from the Alexandria database"}, "ground_state": {"method": "r²SCAN", "program": "dft", "energy_above_hull_meV_per_atom": 102, "magnetic_order": "ferromagnetic", "kind_of_order_is_decided_in_this_method": false}, "notes_on_the_results": {"notes": ["In 10²¹ V/m², Vzz comes out as +13.0 (asymmetry 0.47) at Yb. That isn't given as a value, since the f shell may be partly filled, and this calculation can't be relied on for which of its orbitals are filled.", "Among the atoms of F, Vzz lies along 2 different directions.", "By Löwdin's projections, F's p orbital along the axis of Vzz holds 1.88 electrons, and the two across it 1.86 each on average. These counts move charge from anions to cations, so they compare only between sites with like neighbours, and to about 0.03 electron. In our tests an imbalance of under 0.2 electron followed the gradient poorly.", "The remaining notes are on the crystal's structure and ground state.", "The crystal lies 102 meV per atom above another structure of this formula, one built by analogy with a form of CaF₂, in space group Fm-3m.", "The magnetic order is undecided, since no order with opposed spins was tried.", "r²SCAN puts ytterbium's filled 4f states too high, which often closes a gap, and then makes its magnetic order unreliable. In that functional the crystal's electrons nearly fill whole bands, so the real one may well be a semiconductor.", "Spin–orbit coupling takes the ground state's density of states at the Fermi level from 0.84 to 1.53 per eV per atom. So large a change may come from a sharp peak, and is then unreliable.", "Its moment on Yb probably comes from its 4f states lying too high, since divalent Yb has none."]}, "run_times": {"this_property": ["r²SCAN single point with electric field gradients, 2 runs (6 atoms, spin-polarised): 23 s (1,782 k-points) and 55 s (3,872 k-points) on 16 vCPUs (Intel Xeon).", "r²SCAN single point (6 atoms, 882 k-points, spin-polarised): 29 s on 4 vCPUs (AMD EPYC).", "Together these used 23 vCPU-minutes."]}}